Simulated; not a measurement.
{"formula": "CsSrPrBr6", "space_group": "P-31c", "property": "band gap", "method": {"name": "HSE06, without phonons or spin–orbit coupling", "program": "our DFT code"}, "notes": ["HSE06's band edges were sought on its k-mesh, at points where the ground state's bands lie at or near their edges, and where its own levels pointed to a narrower gap. So a place that symmetry doesn't fix is usually taken from those bands, and is only rough.", "Real 4f levels can lie within the gap, and absorb light below it.", "Coordinates of k are in the reciprocal axes of the conventional cell.", "The remaining notes are on the crystal's structure and ground state.", "Pr is calculated as trivalent, with its 4f electrons held in the core, so their moment and levels are left out. Its PAW file is pslibrary's, regenerated with an added f projector that was set by agreement with VASP."], "values": {"band_gap_eV": 5.64, "gap_type": "indirect, but nearly direct", "valence_top_at": "near k = (0.27, 0, 0)", "conduction_bottom_at": "near k = (0.24, 0.24, 0.22)", "least_direct_gap_eV": 5.66, "least_direct_gap_at": "near k = (0.2, 0.2, 0)"}, "structure": {"cell": {"a": 7.838, "c": 14.445}, "sites": [["Cs", "2b", 0, 0, 0], ["Sr", "2c", "1/3", "2/3", 0.25], ["Pr", "2d", "2/3", "1/3", 0.25], ["Br", "12i", 0.0109, 0.3916, 0.6312]], "relaxed_in": "r²SCAN+rVV10", "starting_structure": "a calculated one from the Alexandria database"}, "ground_state": {"method": "r²SCAN+rVV10", "program": "our DFT code", "energy_above_hull_meV_per_atom": 74, "band_gap_eV": 4.9, "magnetic_order_without_4f_moments": "none"}, "notes_on_the_results": {"notes": ["At their nearest, the two edges' k-points lie 0.24 Å⁻¹ apart."], "on_the_method": {"known_error": "In our tests on ten ionic halides to which it gave 4 to 6 eV, HSE06 was 1.1 to 2.6 eV narrower than the measured band gap."}}, "run_times": {"this_property": ["Our DFT code, HSE06 single point with band energies (18 atoms, 12 k-points, bands at 5 k-points): 3.9 min on 16 vCPUs (Intel Xeon)."]}}